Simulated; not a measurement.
{"formula": "La2Pd4InGa", "space_group": "P-3m1", "property": "electric field gradients and quadrupole couplings", "method": {"name": "r²SCAN", "program": "our DFT code", "known_error": "In our tests on 74 crystals, 83 quadrupole couplings of various elements lay typically 10% from the measured ones, and within 25% four times in five, though small ones can be far off."}, "notes": ["The gradients are for atoms at rest. Vzz is the tensor's principal value of largest size. A coupling is the size of eQVzz/h, for the isotope's tabulated quadrupole moment Q (Stone, IAEA, INDC(NDS)-0833, 2021). A site's number counts its element's sites in the structure's order.", "Spin–orbit coupling is left out, which can move the gradients at and beside In. In our tests it moved some heavy elements' by next to nothing, and Bi's in Bi₂Se₃ by over half."], "caution": "Some of these results are doubtful; see the notes after them.", "structure": {"cell": {"a": 4.558, "c": 9.497}, "sites": [["La", "2d", "1/3", "2/3", 0.2548], ["Pd", "2d", "1/3", "2/3", 0.568], ["Pd", "2d", "1/3", "2/3", 0.9226], ["In", "1a", 0, 0, 0], ["Ga", "1b", 0, 0, 0.5]], "relaxed_in": "r²SCAN", "starting_structure": "a calculated one from the Open Quantum Materials Database"}, "values": {"sites": {"La": {"Vzz_1e21_V_per_m2": -7.98, "asymmetry": 0.0, "isotope": "139La", "quadrupole_coupling_size_MHz": 39.8, "highest_NQR_line_MHz": 8.52}, "Pd1": {"Vzz_1e21_V_per_m2": 7.24, "asymmetry": 0.0, "isotope": "105Pd", "quadrupole_coupling_size_MHz": 116, "highest_NQR_line_MHz": 34.7}, "Pd2": {"Vzz_1e21_V_per_m2": 4.89, "asymmetry": 0.0, "isotope": "105Pd", "quadrupole_coupling_size_MHz": 78.0, "highest_NQR_line_MHz": 23.4}, "In": {"Vzz_1e21_V_per_m2": 18.2, "asymmetry": 0.0, "isotope": "115In", "quadrupole_coupling_size_MHz": 339, "highest_NQR_line_MHz": 56.5}, "Ga": {"Vzz_1e21_V_per_m2": 10.2, "asymmetry": 0.0, "Vzz_axis": "along c", "isotope": "69Ga", "quadrupole_coupling_size_MHz": 42.2, "highest_NQR_line_MHz": 21.1}}}, "ground_state": {"method": "r²SCAN", "program": "our DFT code", "energy_above_hull_meV_per_atom": 29, "magnetic_order": "none"}, "notes_on_the_results": {"notes": ["By Löwdin's projections, Ga's p orbital along the axis of Vzz holds 0.60 electrons, and the two across it 0.83 each on average. These counts move charge from anions to cations, so they compare only between sites with like neighbours, and to about 0.03 electron. In our tests such counts followed large changes of a gradient, but not always those of about 10%.", "The gradient at Pd1 and Pd2 is what is left of large parts that cancel. In our repeats of gradients over 0.3 × 10²¹ V/m² that passed our other checks, our DFT code's and VASP's sizes differed by over a quarter at 3 of 36 sites of Pd and 12 of 55 of Pt.", "At La, Pd1, Pd2 and In, a coarser mesh of k-points may change the gradient by up to a quarter, or by 0.04 × 10²¹ V/m² where it is small."]}, "run_times": {"this_property": ["Our DFT code, r²SCAN single point with electric field gradients, 2 runs (8 atoms): 12 s (1,344 k-points) and 23 s (2,916 k-points) on 16 vCPUs (AMD EPYC).", "Our DFT code, r²SCAN single point (8 atoms, 576 k-points): 26 s on 4 vCPUs (AMD EPYC).", "Together these used 11 vCPU-minutes."]}}